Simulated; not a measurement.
{"formula": "Mg6MnSe8", "space_group": "Fm-3m", "property": "band gap", "method": {"name": "HSE06, without phonons or spin–orbit coupling", "program": "dft", "known_error": "In our tests on 44 magnetic insulators of 3d metals, HSE06 missed the measured gap, mostly an edge of absorption, by 0.7 eV on average, and was usually too wide."}, "notes": ["Whether the gap is direct is judged in the zone of the magnetic cell, which is twice as large as the crystal's primitive cell and folds its bands.", "HSE06 can hold up moments and open a false gap in a compound that is really a metal, as many with one d electron or a mixed valence are.", "The remaining notes are on the crystal's structure and ground state.", "r²SCAN can choose the wrong magnetic order, or give one to a crystal that really has none."], "values": {"band_gap_eV": 0.69, "gap_type": "indirect", "least_direct_gap_eV": 1.04}, "structure": {"cell": {"a": 10.858}, "sites": [["Mg", "24d", 0, 0.25, 0.25], ["Mn", "4a", 0, 0, 0], ["Se", "8c", 0.25, 0.25, 0.25], ["Se", "24e", 0.2344, 0, 0]], "relaxed_in": "r²SCAN", "starting_structure": "a calculated one from the Alexandria database"}, "ground_state": {"method": "r²SCAN", "program": "dft", "energy_above_hull_meV_per_atom": 29, "band_gap_eV": 0.48, "magnetic_order": "antiferromagnetic"}, "run_times": {"this_property": ["HSE06 single point with band energies (30 atoms, 18 k-points, bands at 5 k-points, spin-polarised): 84 s on 32 vCPUs (AMD EPYC).", "PBEsol+U single point, 6 runs (30 atoms, 4 k-points, spin-polarised): 16 to 21 s each on 4 vCPUs (AMD EPYC), summing to 1.9 min.", "PBEsol+U search for the lowest filling of the orbitals (30 atoms, 4 k-points, spin-polarised, light settings): 45 s on 4 vCPUs (AMD EPYC).", "HSE06 single point with band energies (30 atoms, 18 k-points, bands at 5 k-points, spin-polarised): 8.0 min on 32 vCPUs (AMD EPYC).", "Together these used 5.2 vCPU-hours."]}}